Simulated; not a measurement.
{"material": "amorphous Ge₆S₅₇Se₃₇", "nominal_atomic_percent": {"Ge": 6.0, "S": 57.0, "Se": 37.0}, "how_its_cells_were_made": "A learned potential (a NEP) cooled 6 melts of about 100 atoms (starting temperature 1200 K) at 0.7 K/ps, under 0.3 GPa, and another, PET-MAD, annealed them. VASP, in r²SCAN+rVV10 without spin, then relaxed each glass's atoms and volume at 0 K. The melts were cooled under a load, which was chosen to bring six trial glasses near their measured densities. So fast a quench leaves more disorder than a real glass has, and the composition may really crystallise or unmix.", "cell": "Number 1 of 6. One cell's values scatter about the glass's.", "atoms_in_the_cell": {"Ge": 6, "S": 57, "Se": 37}, "structure": {"method": "A learned potential's quench, last relaxed in r²SCAN+rVV10 by our DFT code.", "cubic_cell_side_angstrom": 14.369, "positions_angstrom": {"Ge": [[3.41, 4.53, 9.72], [11.44, 6.66, 14.21], [2.51, 8.04, 9.63], [5.9, 7.5, 3.96], [5.38, 4.28, 3.14], [11.98, 9.88, 13.34]], "S": [[8.18, 5.33, 6.81], [2.11, 6.58, 0.48], [10.73, 7.52, 6.57], [8.52, 8.49, 10.95], [11.56, 5.97, 1.98], [8.56, 12.22, 9.21], [3.71, 6.98, 4.11], [4.12, 5.22, 11.71], [1.33, 9.83, 6.78], [0.76, 8.23, 11.03], [12.51, 11.77, 3.19], [5.32, 6.69, 10.88], [12.67, 7.05, 6.63], [13.63, 7.47, 9.84], [2.11, 2.71, 10.07], [7.06, 5.74, 3.28], [8.12, 0.42, 11.37], [11.47, 1.78, 5.81], [6.21, 9.3, 2.62], [4.25, 8.45, 11.02], [10.53, 8.43, 10.55], [3.89, 5.0, 4.66], [13.53, 11.4, 13.94], [0.54, 9.45, 2.21], [11.6, 5.1, 11.09], [8.44, 0.13, 5.39], [11.76, 4.72, 13.11], [12.03, 7.69, 2.99], [7.98, 4.36, 10.6], [2.87, 9.68, 8.12], [0.47, 4.56, 5.68], [6.94, 10.97, 9.45], [2.67, 10.73, 13.6], [4.33, 9.93, 2.16], [6.85, 8.23, 5.85], [13.79, 12.33, 12.09], [6.52, 6.53, 6.98], [6.3, 2.43, 3.99], [2.99, 13.03, 8.02], [13.43, 5.44, 10.22], [7.64, 4.71, 12.58], [0.68, 3.5, 7.4], [1.36, 4.77, 0.48], [13.84, 14.34, 12.42], [11.05, 11.59, 6.33], [7.64, 9.06, 9.16], [7.44, 1.74, 0.18], [11.31, 3.0, 7.42], [1.1, 4.21, 2.54], [13.1, 7.98, 13.64], [1.51, 2.87, 12.0], [10.16, 9.65, 0.29], [4.28, 12.49, 11.2], [9.51, 7.8, 13.95], [11.96, 14.3, 8.74], [2.43, 6.14, 8.47], [3.57, 12.55, 13.1]], "Se": [[4.21, 9.35, 14.31], [8.85, 3.11, 13.62], [6.56, 2.79, 9.84], [13.43, 3.36, 2.53], [9.67, 6.28, 8.13], [11.04, 0.8, 0.25], [3.79, 0.6, 7.38], [2.37, 13.18, 10.1], [2.76, 1.54, 0.77], [9.05, 13.03, 2.37], [5.33, 14.15, 1.7], [4.49, 6.36, 0.42], [9.55, 1.84, 4.65], [10.05, 12.97, 0.26], [9.22, 12.83, 11.22], [11.78, 0.87, 12.43], [5.18, 3.86, 8.28], [14.23, 7.66, 3.3], [4.76, 4.11, 0.84], [7.65, 1.18, 7.28], [13.96, 14.29, 1.35], [13.64, 1.16, 3.3], [14.06, 0.56, 9.04], [6.56, 0.41, 12.88], [1.87, 13.79, 1.41], [11.52, 10.37, 11.06], [0.52, 1.28, 6.95], [12.31, 10.57, 7.82], [10.7, 1.66, 9.16], [6.81, 12.4, 2.17], [3.25, 1.65, 12.88], [0.07, 11.52, 7.56], [0.22, 11.13, 3.59], [4.82, 0.82, 3.75], [11.17, 10.51, 4.42], [6.01, 14.19, 8.08], [12.77, 5.21, 5.29]]}}, "density": {"method": "The volume that VASP's r²SCAN+rVV10 gave after the learned potential's quench.", "known_error": "It was about 4% under the measured density in 32 chalcogenide glasses and films.", "g_per_cm3": 2.9}, "thermal_conductivity": {"method": "Calculated by the harmonic theory of Allen and Feldman, in r²SCAN+rVV10 without spin, by our plane-wave PAW DFT code. That relaxed the cell's atoms again at its volume, to 0.003 eV/Å, and found its force constants by perturbation theory, at 300 eV and Γ. They were interpolated to 4×4×4 wavevectors, with the long-ranged forces of the Born charges. A mode's diffusivity sums its couplings to the others by the heat flux, and we gave that sum's delta function a Gaussian's standard deviation of 0.5 meV, which is four spacings of the lower half of the modes. The modes have Bose–Einstein statistics, and the structure is frozen at every temperature. Anharmonicity, the long free paths of sound waves, any electrons' heat and a film's interfaces are left out.", "known_error": "It usually reads low, and it failed its check on changes. For about 35 chalcogenide glasses and films at room temperature, it gave a median of about 0.75 of the measured value, and 0.6 to 1.15 for eight in ten. Most bulk selenides read about 0.7, as did Ge₂Sb₂Te₅, the best-measured film, while one laboratory's films and two Te-rich glasses mostly read high. It followed the changes among bulk Ge–Ga–Se glasses, but among like tellurides it did worse than assuming none. Other temperatures are unchecked, and many such glasses soften or crystallise below 600 K.", "at_300_k_w_per_m_k": 0.13, "along_x_y_and_z_at_300_k_w_per_m_k": [0.117, 0.146, 0.128], "by_temperature_w_per_m_k": {"100 K": 0.12, "150 K": 0.126, "200 K": 0.128, "250 K": 0.13, "300 K": 0.13, "400 K": 0.131, "500 K": 0.131, "600 K": 0.132}}, "dielectric_response": {"method": "Perturbation theory in r²SCAN+rVV10 by our DFT code, on one shifted k-point, with the ions' part from the harmonic modes at Γ. One soft mode can dominate that part in a cell.", "known_error": "These weren't checked against measurements, and defect levels in a quenched cell's gap can inflate them. In 99 chalcogenide cells the electronic constant was a median 6% above that of a method in VASP, and the static one 9%.", "electronic_dielectric_constant": 5.34, "static_dielectric_constant": 6.18, "mean_born_charges_e": {"Ge": 2.4, "S": -0.29, "Se": 0.06}}, "run_times": ["r²SCAN+rVV10 relaxation, perturbation theory with a field and Allen–Feldman sums in our DFT code (100 atoms): 682 s on 16 vCPUs (AMD EPYC)."]}